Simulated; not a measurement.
{"material": "amorphous Si₃₇B₃₃Al₃₀ oxide", "nominal_atomic_percent": {"Al": 11.17, "B": 12.29, "O": 62.76, "Si": 13.78}, "how_its_cells_were_made": "The learned potential PET-MAD-S 1.6 cooled 6 melts of about 102 atoms (starting temperature 4200 to 4500 K) at 120 K/ps, with its pressure corrected to DFT's, to 45% of their starting temperature, and then to 300 K in a few ps. VASP, in r²SCAN+rVV10 without spin, then relaxed each glass's atoms and volume at 0 K. Springs kept the hot anions from pairing. So fast a quench leaves more disorder than a real glass has, and the composition may really crystallise or unmix.", "cell": "Number 3 of 6. One cell's values scatter about the glass's.", "atoms_in_the_cell": {"Al": 11, "B": 13, "O": 64, "Si": 14}, "structure": {"method": "A learned potential's quench, last relaxed in r²SCAN+rVV10 by our DFT code.", "cubic_cell_side_angstrom": 11.223, "positions_angstrom": {"Al": [[8.45, 8.3, 10.49], [3.54, 6.08, 7.77], [9.45, 6.53, 5.64], [10.01, 3.92, 6.12], [2.73, 1.72, 10.32], [1.14, 1.74, 6.41], [1.35, 3.75, 8.1], [7.35, 4.31, 4.4], [4.28, 5.53, 4.73], [0.49, 8.27, 3.94], [0.19, 6.08, 8.07]], "B": [[10.62, 10.71, 2.99], [7.2, 3.72, 1.52], [7.19, 6.03, 0.65], [7.92, 0.93, 7.79], [0.28, 10.65, 8.3], [1.45, 10.46, 10.64], [2.99, 7.83, 5.52], [9.19, 7.53, 3.37], [6.4, 2.36, 6.29], [3.41, 3.4, 0.81], [6.8, 1.7, 0.07], [8.89, 1.9, 9.73], [6.33, 10.25, 7.35]], "O": [[9.27, 8.21, 2.24], [4.85, 9.45, 10.42], [9.32, 8.05, 6.38], [2.75, 6.93, 0.9], [2.5, 2.78, 7.05], [11.0, 4.66, 9.09], [7.52, 1.9, 6.94], [5.87, 10.59, 6.1], [6.05, 5.72, 4.33], [3.44, 1.08, 8.88], [10.14, 8.35, 11.08], [3.77, 8.91, 5.72], [1.98, 0.37, 11.09], [4.36, 4.56, 7.68], [0.11, 4.23, 0.47], [6.54, 3.05, 5.17], [8.64, 8.53, 8.81], [5.54, 8.27, 3.56], [3.57, 6.62, 6.01], [1.76, 9.23, 11.21], [10.09, 0.7, 3.27], [3.89, 4.59, 1.29], [5.15, 2.2, 6.85], [10.68, 5.55, 6.54], [3.18, 9.06, 2.34], [4.46, 10.64, 3.92], [7.47, 9.6, 11.1], [11.14, 7.71, 8.29], [6.78, 2.43, 1.22], [2.19, 2.89, 1.3], [4.05, 7.34, 8.81], [1.53, 5.15, 2.44], [8.59, 4.98, 5.5], [3.86, 3.94, 5.17], [7.35, 10.93, 7.93], [9.76, 2.76, 4.89], [1.77, 7.83, 4.97], [0.05, 3.0, 7.07], [0.71, 8.15, 2.06], [5.55, 9.99, 1.61], [10.31, 7.11, 4.1], [7.14, 4.66, 0.52], [8.01, 7.19, 3.96], [6.58, 6.62, 1.78], [3.37, 0.17, 6.31], [10.62, 10.35, 1.64], [11.21, 3.01, 2.79], [1.86, 5.46, 7.98], [7.66, 2.03, 10.27], [3.95, 2.73, 11.02], [7.77, 6.77, 10.94], [7.66, 4.05, 2.74], [6.01, 0.59, 11.11], [5.72, 9.23, 8.0], [10.0, 2.45, 10.33], [1.37, 2.89, 9.7], [1.24, 0.3, 7.59], [3.14, 9.73, 8.4], [0.54, 10.4, 9.59], [11.08, 9.87, 3.95], [9.05, 1.25, 8.55], [0.88, 1.5, 4.77], [10.52, 10.11, 7.57], [3.68, 6.28, 3.31]], "Si": [[10.79, 1.98, 3.95], [4.38, 10.39, 5.5], [9.86, 8.59, 7.81], [11.14, 3.55, 10.27], [0.93, 3.79, 1.8], [4.69, 9.47, 2.82], [4.46, 8.88, 8.95], [4.03, 3.36, 6.66], [2.92, 0.0, 7.87], [2.99, 5.74, 1.99], [6.03, 10.21, 0.08], [10.49, 8.78, 1.31], [2.2, 8.39, 1.26], [6.48, 6.98, 3.31]]}}, "density": {"method": "The volume that VASP's r²SCAN+rVV10 gave after the learned potential's quench.", "known_error": "It was 4% from the measured density (root mean square) in 45 oxide glasses and dense films.", "g_per_cm3": 2.18}, "thermal_conductivity": {"method": "Calculated by the harmonic theory of Allen and Feldman, in r²SCAN+rVV10 without spin, by our plane-wave PAW DFT code. That relaxed the cell's atoms again at its volume, to 0.003 eV/Å, and found its force constants by perturbation theory, at 500 eV and Γ. They were interpolated to 4×4×4 wavevectors, with the long-ranged forces of the Born charges. A mode's diffusivity sums its couplings to the others by the heat flux, and we gave that sum's delta function a Gaussian's standard deviation of 1.6 meV, which is four spacings of the lower half of the modes. The modes have Bose–Einstein statistics, and the structure is frozen at every temperature. Anharmonicity, the long free paths of sound waves, any electrons' heat and a film's interfaces are left out.", "known_error": "It usually reads low, and it failed its check on films. For about 55 bulk oxide glasses at room temperature, it gave a median 0.8 of the measured value, and 0.65 to 1.1 for eight in ten. About a quarter of those were measured as diffusivities, which we multiplied by our own heat capacities. For 19 oxide and nitride films the median was 0.8 too, but that range was 0.5 to 1.6, and it predicted the changes between one laboratory's films no better than assuming none. In–Zn and In–Ga–Zn oxides read 0.45 to 0.75, and no oxide of Hf or Zr could be checked. Other temperatures are nearly unchecked, and the cold values can be much lower still, as Si₃N₄'s was at 100 K.", "cautions": ["Some of these results are doubtful; see the notes after them."], "at_300_k_w_per_m_k": 0.758, "along_x_y_and_z_at_300_k_w_per_m_k": [0.667, 0.835, 0.772], "by_temperature_w_per_m_k": {"100 K": 0.37, "150 K": 0.512, "200 K": 0.618, "250 K": 0.697, "300 K": 0.758, "400 K": 0.844, "500 K": 0.899, "600 K": 0.936}, "notes_on_the_results": {"cautions": ["In this cell, some interpolated modes away from Γ are imaginary, and are left out."]}}, "dielectric_response": {"method": "Perturbation theory in r²SCAN+rVV10 by our DFT code, on a shifted 2×2×2 mesh, with the ions' part from the harmonic modes at Γ. One soft mode can dominate that part in a cell.", "known_error": "These weren't themselves checked against measurements. In 356 oxide cells both constants were a median 2% above those of a method in VASP, whose static constant erred by about 25% against measured oxides. That one was 1.6 to 1.8 times too high for five of nine films with much La or Zr, and only 0.4 to 0.6 of the four highest measured constants, those of Nb₂O₅, SrTa₂O₆, LaLuO₃ and a bismuth borate.", "electronic_dielectric_constant": 2.21, "static_dielectric_constant": 4.72, "mean_born_charges_e": {"Al": 2.64, "B": 2.23, "O": -1.6, "Si": 3.16}}, "run_times": ["r²SCAN+rVV10 relaxation, perturbation theory with a field and Allen–Feldman sums in our DFT code (102 atoms): 463 s on 16 vCPUs (AMD EPYC)."]}